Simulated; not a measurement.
{"film": "amorphous Ga–Zn oxide (Ga:Zn = 2:1)", "defect": "two H in an oxygen vacancy", "method": "Plane-wave PAW DFT in our DFT code, at the one k-point (¼, ¼, ¼) and at the film's own fixed lattice. r²SCAN found the structures, with the middle of a smooth cutoff at 330 eV in the searches and then at 540 eV. HSE06, DD-PBE0 and HISS are single points at those structures, at 510 eV. DD-PBE0 has 1/ε∞ = 0.313 of exact exchange, by the film's calculated ε∞, and HISS is a double range-separated hybrid. An even number of electrons was relaxed without spin, and then tested for a lower magnetic state in r²SCAN, but in the hybrids only at saddles with a narrow gap. \"HSE06, relaxed\" is no single point, but has each structure converged again in HSE06. At each charge DFT relaxed starting structures about the site, and for a full shell that stayed there a learned potential proposed more. The lowest form at the site was taken, which needn't be the lowest in the cell. Where hops were searched, it then settled, step by step, into any lower minimum that it reaches with its electrons kept, either over less than 0.2 eV or, if that minimum is no hop away, by a way no higher than its lowest hop. Values are for the settled form unless they say otherwise. At charge 0 only forms with both H on metals were searched, and others may lie lower. At +2, which was searched less widely, the pair is H₂, or one H on metal with a hydroxyl near it. A formation energy has the Fermi level at the conduction edge, counts O from ½O₂ and H from ½H₂ at rest, and has Kumagai and Oba's correction for a charge's images. A level (q/q′) is the Fermi level at which those charges tie. Levels are counted from the same method's conduction edge in the perfect cell, with its atoms at rest, so a negative one is in the gap and a positive one in the band. A hop moves an O or H by over 1.5 Å to another site, or changes what an H is bonded to. It keeps any trapped electrons at every minimum and saddle on its way, and in r²SCAN has a barrier back of at least 0.15 eV. Its barrier is r²SCAN's highest saddle over the start, with no zero-point energy or correction for images. Where it has several, those within 0.1 eV of that one were tested too, and some lower ones, as where its prefactor is large. Its rate adds the waiting time over any of them that lengthens the wait by a quarter or more in some method. An untested one may still be the slowest. A rate is along that one way, and counts no time in any minimum but the start. A hop's end may fall further. A single hop may be undone, so these aren't the activation energies of diffusion. Rates are from harmonic transition-state theory with quantum modes and no thermal expansion, times Skodje and Truhlar's tunnelling factor for a parabolic barrier. A prefactor is one saddle's rate divided by exp(−barrier/kT), so it includes the zero-point energy, which the barrier leaves out. Every method's rate has r²SCAN's prefactor, in which any other mode within 15 cm⁻¹ of zero counts as 15. A site that has no such form, as one that traps nothing, has no value. A hop is a site's lowest of its sort in r²SCAN, even where the defect would sooner ionise. A site has no value where none of that sort was converged, and may have none where its search suggests a lower one, so those that have one needn't be typical. Nor has it one in a method in which the hop is shallow, with a filled level at its start or a counted saddle over the conduction edge or within 0.3 eV of it. Two sites of a cell that give the same values, as where they lead to one form, count once. Each quantity is over the sites that have it in all the methods shown, and a method that lacks over a fifth of its sites isn't shown. Sites are grouped by the metals about the vacant site, the hydroxyl's O or the hydride, and for a level about the O that was taken out.", "film's_making": "The film is modelled by 8 cubic, periodic and stoichiometric cells of 168 atoms, with no surface and no hydrogen of their own. A learned potential cooled each from a melt, at 10 K/ps from 1,900 to 700 K, at no pressure. r²SCAN relaxed the cells to zero pressure, though a cube keeps a shear stress of about 1 GPa, and aged them: it put a vacancy (neutral, and +2) or a proton at each O, or a hydride beside each metal atom, relaxed, undid that and relaxed again, and kept any form that was over 0.04 eV lower with no O–O or metal–metal bond. A wider search can still find lower ones. A sputtered or ALD film isn't made so, and its structure may differ.", "known_errors": {"levels": "At 34 sites r²SCAN's search was repeated with twice the effort and another seed. Of their 60 forms, 49 kept their energy within 0.05 eV. Seven came out lower, by up to 0.4 eV (about 30% of r²SCAN's gap), and four higher, by up to 0.75. Forms in five compositions were relaxed again in cells eight times as large, in r²SCAN at the lower cutoff and with no new search. Some bare vacancies then gave their electrons to the band, and fell by 0.4 to 1.5 eV (30% of r²SCAN's gap or more), so the small cell can hold forms that a film wouldn't. They were all three neutral ones whose filled level lay within 0.3 eV of the conduction edge, three of 13 from there to 0.7, and seven of nine at +1 within 0.6, but none of 13 deeper forms. With electrons kept at the defect, 39 levels moved by 0.05 eV (root mean square; 4% of that gap), and 81 formation energies by 0.06, but 20 others, in which more than five atoms move over 0.5 Å, by 0.18 (15%). At the same structures, 16 r²SCAN levels differed in VASP by 0.04 eV, and 40 formation energies by 0.07 (root mean squares; 3 and 5% of the gap). From each method's conduction edge, 29 levels lay on average 0.57 eV higher in r²SCAN than in the RPA with G₀W₀'s edge, and 0.40 higher in HSE06 (19 and 14% of G₀W₀'s gap). DD-PBE0's and HISS's differed from the RPA's by 2 and 5% of it (root mean squares), though their gaps are 17% wider.", "hops": "At 34 sites r²SCAN's search was repeated with twice the effort and another seed. Of their 50 lowest barriers, 37 stayed within 0.05 eV. The rest moved by a median of 24%, and three several-fold, mostly as the defect began in another form. At the full cutoff and with opposite finite differences, 12 hops' r²SCAN prefactors moved by 0.08 of a decade (root mean square; 20%), but the harmonic approximation itself wasn't tested. Converged again in cells eight times as large, in r²SCAN at the lower cutoff, 61 barriers moved by 0.10 eV (root mean square; 12% of their mean), and most where the defect rearranges the film widely. Nine more had saddles whose filled level lay over r²SCAN's conduction edge or within 0.3 eV of it, and at least four of those ionised. Even with their electrons kept at the defect, the nine fell by 25% on average (17% in HSE06 at those structures), and two by over 75%. At the same structures, 31 r²SCAN barriers differed in VASP by 0.05 eV (root mean square; 6%). Against the RPA at the same structures, 36 barriers of defects with H were on average 12% lower in r²SCAN, and 7 to 8% in HSE06 and DD-PBE0, while HISS's scattered by 12%. For 24 of bare vacancies, the root mean square difference was 5% in HSE06 and DD-PBE0, 10% in r²SCAN and 14% in HISS."}, "lab_check": {"levels": "We found no measured thermodynamic level or formation energy of this defect in an amorphous film, so those and their trends with composition are unchecked. HSE06's gap of amorphous InGaZnO₄ is 21% under measured ones, and DD-PBE0's and HISS's are 8 to 9% over.", "hops": "We found no measured barrier or rate that is known to be this defect's, so these values are unchecked. Models of films' anneals and transistors' drift that were built on like calculations have missed their tests against measurements."}, "density_g/cm³": 5.08, "sites": "8 in 8 cells, each chosen at random, apart from its cell's others", "of_which_are_in_a_lower_form_of_their_cell,_to_which_the_defect_led,_and_needn't_be_typical": 1, "the level (+2/0) from the conduction edge once each charge has made the most downhill of its lowest few hops, if any, in eV": {"sites": 7}, "the formation energy at charge +2, in eV": {"sites": 8}, "the formation energy at charge 0, in eV": {"sites": 8}, "the energy of filling the same site's vacancy from H₂, from charge 0 to 0, for each H and with electrons at the conduction edge, in eV": {"sites": 6}, "the energy of filling the same site's vacancy from H₂, from charge +2 to 0, for each H and with electrons at the conduction edge, in eV": {"sites": 5}, "the barrier of the lowest hop found at charge 0 (H moves among the metals), in eV": {"sites": 8}, "log10 of the rate per second of the lowest hop found at charge 0 (H moves among the metals), at 100 °C": {"sites": 8}, "log10 of the rate per second of the lowest hop found at charge 0 (H moves among the metals), at 250 °C": {"sites": 8}, "log10 of the rate per second of the lowest hop found at charge 0 (H moves among the metals), at 400 °C": {"sites": 8}, "the barrier of the lowest hop found at charge 0 (from two H on metals to H₂), in eV": {"sites": 7}, "log10 of the rate per second of the lowest hop found at charge 0 (from two H on metals to H₂), at 100 °C": {"sites": 7}, "log10 of the rate per second of the lowest hop found at charge 0 (from two H on metals to H₂), at 250 °C": {"sites": 7}, "log10 of the rate per second of the lowest hop found at charge 0 (from two H on metals to H₂), at 400 °C": {"sites": 7}, "the barrier of the lowest hop found at charge 0 (from two H on metals to one H on metal and a hydroxyl), in eV": {"sites": 8}, "log10 of the rate per second of the lowest hop found at charge 0 (from two H on metals to one H on metal and a hydroxyl), at 100 °C": {"sites": 8}, "log10 of the rate per second of the lowest hop found at charge 0 (from two H on metals to one H on metal and a hydroxyl), at 250 °C": {"sites": 8}, "log10 of the rate per second of the lowest hop found at charge 0 (from two H on metals to one H on metal and a hydroxyl), at 400 °C": {"sites": 8}}